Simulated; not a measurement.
{"material": "amorphous Ta₆₄La₂₂Hf₁₄ oxide", "family": "optical oxide films and glasses", "design": {"base": "Ta", "second": "Hf", "second_percent": 14, "third": "La", "third_percent": 22, "fourth": null, "fourth_percent": 0}, "nominal_atomic_percent": {"Hf": 4.36, "La": 6.85, "O": 68.85, "Ta": 19.94}, "method": "The learned potential PET-MAD-S 1.6 cooled 6 melts of about 100 atoms (starting temperature 4100 to 4400 K) at 90 to 98 K/ps, with its pressure corrected to DFT's, to 45% of their starting temperature, and then to 300 K in a few ps. r²SCAN+rVV10 then relaxed each glass's atoms and volume at 0 K. Springs kept the hot anions from pairing. So fast a quench leaves more disorder than a real glass has, and the composition may really crystallise or unmix. VASP then calculated the cells in r²SCAN+rVV10 at one k-point, without spin. A cell counts as relaxed if no force is over 0.15 eV/Å. A learned potential proposes how the ions follow a strain or a field, and directions in which it slides are pinned. That can leave one cell's modulus a fifth too high. The moduli are Voigt's averages, an upper bound. Neighbours are counted within 1.32 times the cation's usual distance to its three nearest anions, and their means are over the cations. The mean bond length averages each kind of bond's median. The formation energy is from the elements' crystals and molecules, whose runs had their own cutoff and k-meshes, with no correction. The electrons' responses are plain r²SCAN's. The spectrum is of independent electrons on a finer mesh, with the empty bands raised by HSE06's shift. Tauc's line is fitted where α is 30,000 to 200,000 per cm, and no gap is given where it ends well below the cells' lowest transitions. The index is at 633 nm, from ε∞ in a finite field, with that spectrum's dispersion.", "check_against_measurements": {"summary": "Against measurements on dense films and bulk glasses of oxides and oxynitrides, this method's mean error, and its root-mean-square error in a change, were: density 1% low and 5% (45 cases); Young's modulus 18% low and 21% (29 cases); index 1% high and 3% (34 cases); dielectric constant κ 3% low and 37% (76 cases); Tauc gap 13% low and 23% (31 cases, and 1 with no value). Over amorphous materials of all sorts, they were 1% high and 2% for 50 bond lengths, and 1% high and 13% for 53 coordination numbers. No formation energy or thermal conductivity was compared.", "properties": {"density": {"bar": "met", "least_change_taken_as_resolved": "12%"}, "Young's modulus": {"bar": "missed, with an error in a change of 21% (23% among films), against a bar of 11% and 64% for predicting no change", "least_change_taken_as_resolved": "26%"}, "refractive index": {"bar": "missed, with an error in a change of 4.1% among films, against a bar of 3.5% and 19% for predicting no change", "least_change_taken_as_resolved": "7%"}, "dielectric constant κ": {"bar": "missed, with an error in a change of 37% (45% among films), against a bar of 15% and 90% for predicting no change", "least_change_taken_as_resolved": "57%"}, "Tauc gap": {"bar": "missed, with an error in a change of 23%, against a bar of 9% and 39% for predicting no change", "least_change_taken_as_resolved": "26%"}, "mean bond length": {"bar": "missed, with an error in a change of 2.7% among films, against a bar of 2% and 22% for predicting no change", "least_change_taken_as_resolved": "4%"}, "mean coordination number": {"bar": "missed, with an error in a change of 13% (15% among films), against a bar of 10% and 69% for predicting no change", "least_change_taken_as_resolved": "17%"}}}, "density_g_per_cm3": {"mean": 7.795, "standard_error": 0.078, "cells": 6}, "youngs_modulus_gpa": {"mean": 96.124, "standard_error": 4.112, "cells": 6}, "refractive_index": {"mean": 2.098, "standard_error": 0.017, "cells": 4}, "static_dielectric_constant": {"mean": 20.25, "standard_error": 1.154, "cells": 4}, "tauc_gap_ev": {"mean": 4.849, "standard_error": 0.031, "cells": 4}, "mean_coordination": {"mean": 6.339, "standard_error": 0.039, "cells": 6}, "mean_bond_length_angstrom": {"mean": 2.145, "standard_error": 0.005, "cells": 6}, "formation_energy_ev_per_atom": {"mean": -3.308, "standard_error": 0.007, "cells": 6}, "reuss_lower_bound_on_youngs_modulus_gpa": 76.041, "neighbours": {"Hf": {"O": {"number": 6.385, "median_distance_angstrom": 2.092}}, "La": {"O": {"number": 8.0, "median_distance_angstrom": 2.53}}, "O": {"Hf": {"number": 0.404, "median_distance_angstrom": 2.092}, "La": {"number": 0.798, "median_distance_angstrom": 2.53}, "Ta": {"number": 1.667, "median_distance_angstrom": 1.974}}, "Ta": {"O": {"number": 5.756, "median_distance_angstrom": 1.974}}}, "spectrum": {"note": "Near and below the gap it includes the defect states that so fast a quench leaves.", "photon_energy_ev": [3.8, 4.3, 4.8, 5.3, 5.8, 6.3, 6.8, 7.3, 7.8], "epsilon_2": [0.0, 0.0, 0.02, 0.455, 1.743, 3.609, 5.026, 5.392, 5.166]}, "notes_on_the_results": {"remarks": ["Cell 2's response to a field is kept, but is doubtful. ", "HSE06's highest filled and lowest empty levels at Γ, which may be a defect's, lie 4.81, 4.83, 4.69, 4.59 eV apart in the cells. It puts the six levels on each side of the gap 1.08 eV further apart, on average, than r²SCAN does.", "Tauc's line is fitted to the cells' mean r²SCAN spectrum of independent electrons, raised by that much, where α is 30,000 to 200,000 cm⁻¹. α first reaches 10,000 cm⁻¹ at 5.05 eV and 100,000 cm⁻¹ at 5.55 eV.", "The cells' own indices are 2.050, 2.128, 2.102, 2.112, and those cells' mean density is 7.798 g/cm³."]}, "run_times": ["melt and quench on the learned potential PET-MAD-S 1.6 (with VASP's single points, to correct its pressure), 6 runs (96 to 103 atoms): 8,131 to 13,511 s each on 4 vCPUs (AMD EPYC).", "r²SCAN+rVV10 relaxation in VASP, 6 runs (96 to 103 atoms): 2,037 to 11,901 s each on 16 vCPUs (AMD EPYC, Intel Xeon).", "r²SCAN response to a field in VASP, 4 runs (96 to 103 atoms): 1,927 to 4,122 s each on 16 vCPUs (AMD EPYC, Intel Xeon).", "r²SCAN+rVV10 force constants in VASP, 4 runs (96 to 103 atoms): 960 to 1,622 s each on 16 vCPUs (AMD EPYC, Intel Xeon).", "r²SCAN+rVV10 elastic constants in VASP, 6 runs (96 to 103 atoms): 1,303 to 3,896 s each on 16 vCPUs (AMD EPYC, Intel Xeon).", "HSE06 levels in VASP, 4 runs (96 to 103 atoms): 327 to 569 s each on 16 vCPUs (AMD EPYC, Intel Xeon).", "r²SCAN optical spectrum in VASP, 4 runs (96 to 103 atoms): 979 to 1,343 s each on 16 vCPUs (AMD EPYC).", "a step, with no result: 8,186 s on 16 vCPUs (AMD EPYC)."]}